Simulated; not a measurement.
{"material": "amorphous In₅₇Hf₂₅Al₁₈ oxide", "nominal_atomic_percent": {"Al": 6.86, "Hf": 9.52, "In": 21.71, "O": 61.9}, "how_its_cells_were_made": "The learned potential PET-MAD-S 1.6 cooled 6 melts of about 99 atoms (starting temperature 4000 to 4200 K) at 87 to 93 K/ps, with its pressure corrected to DFT's, to 45% of their starting temperature, and then to 300 K in a few ps. VASP, in r²SCAN+rVV10 without spin, then relaxed each glass's atoms and volume at 0 K. Springs kept the hot anions from pairing. So fast a quench leaves more disorder than a real glass has, and the composition may really crystallise or unmix.", "cell": "Number 2 of 6. One cell's values scatter about the glass's.", "atoms_in_the_cell": {"Al": 6, "Hf": 10, "In": 22, "O": 62}, "structure": {"method": "A learned potential's quench, last relaxed in r²SCAN+rVV10 by our DFT code.", "cubic_cell_side_angstrom": 10.888, "positions_angstrom": {"Al": [[0.55, 5.28, 6.55], [4.51, 2.49, 10.49], [5.39, 4.67, 5.39], [2.41, 5.06, 1.51], [2.94, 5.65, 4.15], [5.97, 3.66, 8.15]], "Hf": [[3.36, 2.31, 3.57], [7.55, 8.91, 3.88], [3.26, 7.43, 6.36], [2.52, 8.94, 9.01], [6.18, 0.56, 2.15], [3.18, 10.5, 0.85], [0.19, 3.83, 3.18], [4.21, 9.16, 3.67], [8.8, 0.69, 6.03], [10.78, 8.99, 0.24]], "In": [[0.47, 5.87, 10.13], [8.37, 9.47, 9.22], [0.87, 0.16, 3.44], [0.5, 2.4, 6.1], [1.31, 2.45, 0.59], [8.84, 5.96, 4.8], [9.24, 0.69, 1.33], [3.05, 2.65, 7.89], [5.92, 1.49, 5.44], [5.71, 0.04, 8.58], [5.7, 6.07, 2.34], [7.14, 4.91, 10.44], [5.9, 8.71, 10.88], [10.57, 8.8, 6.15], [4.27, 5.72, 9.65], [9.58, 3.62, 8.84], [7.57, 3.38, 3.08], [0.07, 0.66, 8.82], [9.11, 6.32, 1.46], [2.98, 10.73, 6.27], [1.19, 7.74, 3.08], [6.42, 7.16, 7.22]], "O": [[7.63, 7.44, 5.63], [9.76, 10.03, 7.69], [2.58, 9.13, 2.2], [5.23, 2.07, 8.88], [6.97, 0.45, 6.97], [0.74, 9.16, 4.42], [1.42, 5.54, 3.21], [9.7, 1.95, 7.44], [5.17, 4.08, 10.79], [6.66, 4.97, 4.17], [7.59, 1.95, 1.56], [6.53, 8.72, 8.56], [3.06, 0.15, 4.12], [7.55, 3.38, 9.04], [4.25, 4.3, 8.11], [6.17, 3.47, 6.39], [4.31, 9.09, 5.75], [3.9, 1.76, 5.99], [5.44, 2.1, 3.36], [4.69, 1.15, 0.75], [10.54, 2.07, 2.28], [4.97, 9.81, 1.77], [0.68, 4.41, 1.15], [3.76, 10.42, 8.21], [3.92, 4.19, 4.51], [10.69, 10.1, 1.9], [3.6, 7.3, 8.37], [10.71, 2.33, 10.04], [1.44, 3.78, 7.22], [10.49, 4.27, 5.29], [8.79, 9.77, 5.18], [1.81, 8.87, 7.02], [5.75, 6.73, 0.23], [1.55, 10.31, 10.35], [3.88, 9.04, 10.46], [5.81, 7.89, 3.35], [2.49, 5.68, 10.73], [7.32, 5.03, 1.6], [5.96, 10.48, 4.08], [9.3, 4.72, 3.09], [2.1, 5.9, 5.83], [10.64, 0.74, 5.13], [9.31, 5.24, 10.56], [0.19, 7.24, 1.32], [8.72, 7.43, 3.16], [1.59, 1.01, 7.42], [8.95, 8.15, 10.78], [9.71, 10.68, 10.33], [2.15, 1.01, 1.93], [0.83, 7.91, 9.63], [7.8, 10.17, 2.25], [1.51, 2.65, 4.25], [3.08, 7.48, 4.22], [2.9, 3.41, 1.96], [10.44, 6.76, 5.92], [4.93, 6.26, 6.04], [10.62, 5.34, 8.21], [7.94, 1.89, 4.66], [3.71, 5.87, 2.43], [6.35, 5.6, 8.57], [6.79, 10.52, 10.39], [2.81, 2.35, 10.03]]}}, "density": {"method": "The volume that VASP's r²SCAN+rVV10 gave after the learned potential's quench.", "known_error": "It was 4% from the measured density (root mean square) in 45 oxide glasses and dense films.", "g_per_cm3": 7.03}, "thermal_conductivity": {"method": "Calculated by the harmonic theory of Allen and Feldman, in r²SCAN+rVV10 without spin, by our plane-wave PAW DFT code. That relaxed the cell's atoms again at its volume, to 0.003 eV/Å, and found its force constants by perturbation theory, at 500 eV and Γ. They were interpolated to 4×4×4 wavevectors, with the long-ranged forces of the Born charges. A mode's diffusivity sums its couplings to the others by the heat flux, and we gave that sum's delta function a Gaussian's standard deviation of 1.1 meV, which is four spacings of the lower half of the modes. The modes have Bose–Einstein statistics, and the structure is frozen at every temperature. Anharmonicity, the long free paths of sound waves, any electrons' heat and a film's interfaces are left out.", "known_error": "It usually reads low, and it failed its check on films. For about 55 bulk oxide glasses at room temperature, it gave a median 0.8 of the measured value, and 0.65 to 1.1 for eight in ten. About a quarter of those were measured as diffusivities, which we multiplied by our own heat capacities. For 19 oxide and nitride films the median was 0.8 too, but that range was 0.5 to 1.6, and it predicted the changes between one laboratory's films no better than assuming none. In–Zn and In–Ga–Zn oxides read 0.45 to 0.75, and no oxide of Hf or Zr could be checked. Other temperatures are nearly unchecked, and the cold values can be much lower still, as Si₃N₄'s was at 100 K.", "at_300_k_w_per_m_k": 0.758, "along_x_y_and_z_at_300_k_w_per_m_k": [0.75, 0.721, 0.802], "by_temperature_w_per_m_k": {"100 K": 0.399, "150 K": 0.537, "200 K": 0.637, "250 K": 0.708, "300 K": 0.758, "400 K": 0.819, "500 K": 0.853, "600 K": 0.873}}, "dielectric_response": {"method": "Perturbation theory in r²SCAN+rVV10 by our DFT code, on a shifted 2×2×2 mesh, with the ions' part from the harmonic modes at Γ. One soft mode can dominate that part in a cell.", "known_error": "These weren't themselves checked against measurements. In 356 oxide cells both constants were a median 2% above those of a method in VASP, whose static constant erred by about 25% against measured oxides. That one was 1.6 to 1.8 times too high for five of nine films with much La or Zr, and only 0.4 to 0.6 of the four highest measured constants, those of Nb₂O₅, SrTa₂O₆, LaLuO₃ and a bismuth borate.", "electronic_dielectric_constant": 4.11, "static_dielectric_constant": 15.0, "mean_born_charges_e": {"Al": 2.95, "Hf": 4.82, "In": 3.29, "O": -2.23}}, "run_times": ["r²SCAN+rVV10 relaxation, perturbation theory with a field and Allen–Feldman sums in our DFT code (100 atoms): 673 s on 16 vCPUs (AMD EPYC)."]}